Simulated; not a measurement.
{"formula": "Fe10OF19", "space_group": "Amm2", "property": "orbital make-up of the electronic states", "method": {"name": "r²SCAN+U (U = 2.5 eV on Fe), with Löwdin's projections of the states", "program": "our DFT code", "known_error": "In our tests on eleven compounds of Cr to Ni, VASP's U, which acts on other orbitals than our DFT code's, gave the d states 1 to 9 points more of the valence edge, in one made the lowest empty state another band's, and moved the d states' centre up by up to 0.4 eV and the anion's p down by up to 0.6 in the five where those were compared, while another choice of orbitals often changes a share by 10 to 60% of itself."}, "notes": ["Our DFT code projects the states on free atoms' orbitals, made orthogonal by Löwdin's method, and our own script averages over energy, so counts and shares are approximate.", "A shell's centre is the mean energy of the middle 80% of its filled states, over all its element's atoms, and its marks are the means around their 10% and 90% points. Its count includes its share of the bonds, so a formally empty shell has one too.", "What a shell has below the lowest energy that is counted, as in the 2s bands of N, O and F, is left out, so its count can be short.", "Energies are from the valence-band top, and states are counted down to −12 eV. A shell may have gaps between its marks, so its centre is a mean and needn't be a level. Weight in a distant band can pull a mark far out, and the centre too.", "The U lowers the filled states of the shell that it acts on and raises the empty ones, so these figures depend on its size.", "The shares of the highest filled and the lowest empty state are means over any states that are degenerate with them. Those within 0.3 eV can differ, since a flatter band nearby can outweigh that state.", "The rest of the states lies in shells that aren't named, such as most elements' outer s, or in no orbital, as between the atoms. Most metals' empty p shells aren't projected on, so their neighbours' counts and shares take in part of that weight.", "The remaining notes are on the crystal's structure and ground state.", "In our tests on five chlorides and bromides, the gap in r²SCAN with a U was up to 1.5 eV too narrow. We have tested no fluoride, whose gap may be several eV too narrow.", "r²SCAN+U can choose the wrong magnetic order, or give one to a crystal that really has none."], "caution": "The crystal's structure or ground state is in some doubt; see the notes after the results.", "structure": {"cell": {"a": 3.255, "b": 33.456, "c": 6.652}, "sites": [["Fe", "2a", 0, 0, 0], ["Fe", "2b", 0.5, 0, 0.4568], ["Fe", "4d", 0, 0.0994, 0.494], ["Fe", "4d", 0, 0.2, 0.9953], ["Fe", "4e", 0.5, 0.0999, 0.9928], ["Fe", "4e", 0.5, 0.1997, 0.4949], ["O", "2a", 0, 0, 0.2974], ["F", "2a", 0, 0, 0.6838], ["F", "4d", 0, 0.099, 0.1956], ["F", "4d", 0, 0.1013, 0.7918], ["F", "4d", 0, 0.2001, 0.2946], ["F", "4d", 0, 0.1995, 0.696], ["F", "4e", 0.5, 0.0406, 0.9813], ["F", "4e", 0.5, 0.0585, 0.5014], ["F", "4e", 0.5, 0.1397, 0.4908], ["F", "4e", 0.5, 0.1597, 0.998], ["F", "4e", 0.5, 0.2405, 0.9952]], "relaxed_in": "r²SCAN+U (U = 2.5 eV on Fe)", "starting_structure": "a calculated one from the Materials Project"}, "values": {"filled_shells": {"Fe 3d": {"electrons_per_atom": 6.1, "centre_eV": -3.77, "lower_mark_eV": -7.4, "upper_mark_eV": -0.7}, "O 2p": {"electrons_per_atom": 5.2, "centre_eV": -3.58, "lower_mark_eV": -6.6, "upper_mark_eV": -2.1}, "F 2p": {"electrons_per_atom": 5.7, "centre_eV": -5.74, "lower_mark_eV": -7.4, "upper_mark_eV": -3.6}}, "shares_within_0.3_eV_of_the_valence_band_top_percent": {"Fe 3d": 96, "F 2p": 4, "the rest": 1}, "shares_within_0.3_eV_of_the_conduction_band_bottom_percent": {"Fe 3d": 94, "F 2p": 4, "O 2p": 1, "the rest": 1}, "shares_of_the_highest_filled_state_percent": {"Fe 3d": 98, "F 2p": 2}, "shares_of_the_lowest_empty_state_percent": {"Fe 3d": 95, "F 2p": 4}, "other_spins_edge_below_the_valence_band_top_eV": 0.18, "other_spins_edge_above_the_conduction_band_bottom_eV": 2.0, "top_and_bottom_have_opposite_spins": true}, "ground_state": {"method": "r²SCAN+U", "program": "our DFT code", "energy_above_hull_meV_per_atom": 11, "magnetic_order": "ferrimagnetic"}, "notes_on_the_results": {"notes": ["The remaining notes are on the crystal's structure and ground state.", "The electrons with a U may settle in several states, and this is the lowest that a search found in this cell."]}, "run_times": {"this_property": ["Our DFT code, r²SCAN+U single point with density of states (30 atoms, 225 k-points, 1,377-point k-mesh for the density of states, spin-polarised): 11 min on 16 vCPUs (AMD EPYC)."]}}